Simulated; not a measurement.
{"formula": "Ba2SrIn2O6", "space_group": "I4/mmm", "property": "relaxed structure and formation energy", "method": {"name": "r²SCAN", "program": "dft", "known_error": "On oxides and halides in our tests, it missed measured formation enthalpies by 0.07 eV per atom and volumes by 1% on average. Its competing phases and elements may have used any of our builds. Put on one zero, their energies agreed within 0.13 meV per atom in nine of ten, but about one magnetic run in fifty ended in another state."}, "notes": ["A learned potential took the relaxation's first steps, and DFT finished it. No distortion of lower symmetry was looked for, except any that an order of spins or orbitals brings, so the crystal may be unstable against one.", "The hull is built from a list of measured and predicted phases of these elements, in the same method. Most of those were relaxed by a learned potential and then loosely by DFT, which in a few left the potential's cell as it was.", "A label such as O1 counts that element's sites, in the structure's order.", "The formation energy is relative to bcc Ba, fcc Sr (ferromagnetic in r²SCAN, unlike the real metal; the moments lower that metal by about 8 meV per Sr atom), tetragonal In and O₂ molecules.", "Our list of phases has no other structure of this formula, so none was compared.", "The gap of an oxide of Zn, Cd, In or tetravalent Sn in r²SCAN is often half the real one."], "structure": {"cell": {"a": 4.164, "c": 21.046}, "sites": [["Ba", "4e", 0, 0, 0.1814], ["Sr", "2a", 0, 0, 0], ["In", "4e", 0, 0, 0.4033], ["O", "4e", 0, 0, 0.3038], ["O", "8g", 0, 0.5, 0.0775]], "relaxed_in": "r²SCAN", "before_relaxation": {"source": "a calculated one, made by putting other elements into a structure from the Materials Project or the Crystallography Open Database and relaxing it with the learned potential PET-OMat", "space_group": "I4/mmm", "cell": {"a": 4.202, "c": 21.392}, "sites": [["Ba", "4e", 0, 0, 0.1816], ["Sr", "2a", 0, 0, 0], ["In", "4e", 0, 0, 0.4029], ["O", "4e", 0, 0, 0.3036], ["O", "8g", 0, 0.5, 0.0771]]}}, "values": {"formation_energy_eV_per_atom": -2.446, "energy_above_hull_meV_per_atom": 0, "cohesive_energy_eV_per_atom": 4.97, "band_gap_eV": 1.45, "gap_is_direct": false, "least_direct_gap_eV": 2.11, "density_g_per_cm3": 6.26, "volume_Å3_per_atom": 16.59, "magnetic_order": "none", "dimensions_of_bonding": 3, "is_polar": false, "nearest_neighbours_Å": {"In–O": 2.09, "Ba–O": 2.57, "Sr–O": 2.64}, "neighbours": {"Ba": "9 O (1 at 2.57, 4 at 2.96 and 4 at 3.02 Å)", "Sr": "8 O at 2.64 Å [SrO₈ cube]", "In": "5 O (1 at 2.09 and 4 at 2.12 Å) [InO₅ square pyramid]", "O1": "1 In at 2.09 Å and 5 Ba (1 at 2.57 and 4 at 2.96 Å)", "O2": "2 In at 2.12 Å (158° apart), 2 Sr at 2.64 Å and 2 Ba at 3.02 Å"}, "shortest_distances_of_other_pairs_Å": {"Ba–In": 3.44, "Sr–In": 3.58, "Ba–Sr": 3.82}, "lowest_mixture_of_other_formulas": [{"formula": "Ba3In2O6", "space_group": "I4/mmm", "share_of_atoms": 0.667, "formation_energy_eV_per_atom": -2.413, "structure_is_from": "the Materials Project"}, {"formula": "SrIn2O4", "space_group": "Pnma", "share_of_atoms": 0.212, "formation_energy_eV_per_atom": -2.242, "structure_is_from": "the Materials Project"}, {"formula": "SrO", "space_group": "Fm-3m", "share_of_atoms": 0.121, "formation_energy_eV_per_atom": -2.976, "structure_is_from": "the Materials Project"}], "energy_above_that_mixture_meV_per_atom": -1}, "notes_on_the_results": {"notes": ["Through its 9 O, Ba shares faces with 4 Ba, 1 Sr and 4 In, edges with 4 Ba, and corners with 4 Ba, 4 Sr and 1 In. Through its 8 O, Sr shares faces with 2 Ba, edges with 4 Sr and 8 In, and corners with 8 Ba. Through its 5 O, In shares faces with 4 Ba, edges with 4 Sr, and corners with 1 Ba and 4 In (In–O–In 158°).", "The relaxed crystal is itself among the listed phases, one from OQMD.", "No moments survive from a start with parallel spins.", "The band gap is indirect, from the zone-boundary point k = (0.5, 0.5, 0.5) to Γ. The least direct gap lies at Γ. Here k is in the reciprocal axes of the conventional cell."]}, "run_times": {"relaxation_and_ground_state": ["r²SCAN single point, 2 runs (11 atoms): 9 s (64 k-points, spin-polarised) and 10 s (243 k-points) on 4 vCPUs (AMD EPYC).", "r²SCAN relaxation (11 atoms, 64 k-points, 5 steps): 15 s on 4 vCPUs (AMD EPYC).", "r²SCAN single point with band energies, 2 runs (11 atoms, 64 k-points): 7 s (bands at 14 k-points) and 15 s (bands at 52 k-points) on 4 vCPUs (AMD EPYC).", "Together these used 3.7 vCPU-minutes."]}}